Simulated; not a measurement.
{"what": "The least recoil energy that knocks Al₂Cl₅ off a surface, as in sputtering and in the ion step of plasma atomic layer etching", "surface": "hydroxylated α-Al₂O₃(0001), with 15.3 bridging OH per nm², then modified (OH replaced by Cl: 21 in the cell, or 15.3 per nm²)", "kick": "It's given to the group Al₂Cl₅, led by its Al, along the outward normal. All its atoms get the same velocity, whereas a real collision usually hits one. Of a recoil of the Al alone, only 12% would be the motion of the group as a whole, so its threshold could be quite different.", "series": "Other records change the material, its ending, the modifier, its coverage, the kicked atoms or the angle.", "method": "Born–Oppenheimer molecular dynamics in plane-wave PAW DFT, with r²SCAN in VASP, a cutoff of 400 eV and no dipole correction. It has Γ alone, Gaussian smearing of 0.08 eV, whose free energy it follows, and the PAW files Al, Cl and O.", "search": "The kicked atoms are given one common velocity, and the rest start still, at 0 K. Velocity Verlet moves them on VASP's forces, with no thermostat and a time step that keeps each move under about 0.1 Å. As bonds stretch, the electrons are solved again from spin-polarised starts, and a lower state is taken. A trial near the threshold then goes back to about where that state became the lower. The energy that it still gains is added to the outward motion of the kicked atoms and their ligands. A trial ends once the leading atom has turned back, or has come clear, with whatever it carries, by 2.5 Å more than the covalent radii's sum and at least 4 Å, or by 0.8 Å less once it's over the whole slab and pulled by under 0.2 eV/Å. One that does neither in 1.6 ps or 700 steps, or that nears the slab's next image, counts as not leaving. One that is clear counts as leaving if it has energy to spare. That is its kinetic energy along the normal, less the binding that remains and the numerical drift of the total energy, of which a hot molecule, or one with atoms that weren't kicked, is charged only its rise's share. The binding comes from the slab and the fragment calculated apart, each neutral and as it stands. Kicks are tried until one that takes it off and one that doesn't lie within 6%. That assumes that a stronger kick never does less, which can fail where the atom runs into others or can take them with it. Where that seemed likely, a weaker kick was tried too.", "limits": "This is one site and one direction, and counts only the first flight. What leaves is taken to be neutral, and the electrons stay in their lowest state that was found. Their total spin is free to change, which a real flight may be too quick for, and would then cost more. There are no vibrations, which would spread the threshold, and no spin–orbit coupling, which would lower it for a heavy open-shell atom. It isn't the ion energy at which sputtering begins, since an ion passes on only part of its energy, and that has to be turned outwards.", "check_against_measurements": "Three thresholds in r²SCAN were checked against electron-beam damage. A threshold's largest part is the energy to free an atom, which was checked by 24 elements' cohesive energies, without zero-point or spin–orbit terms. In r²SCAN those are a mean of 0.36 eV (6%) off, and the differences between elements 0.51 eV (25%), of which 94% have the right sign. The three thresholds meet the marks that were set beforehand, and those differences miss theirs, of 20%. Neither check has a surface of this sort, so it's unchecked.", "slab": "Al₄₉Cl₂₁O₆₃, over 137 Å². The slab was cut from the bulk crystal, with 4 Al–O₃–Al layers, of which the lowest is held. Each outer Al was replaced by three H. Its back is bare and relaxed. The modified layer is the lowest, in r²SCAN+rVV10 in our DFT code, of those that learned potentials proposed after 61,984 trial structures. A plasma leaves a layer that is less ordered, and often thicker. Its lattice is r²SCAN+rVV10's, from our DFT code. Its free atoms were relaxed in r²SCAN in VASP, to a largest force of 0.03 eV/Å.", "threshold_in_r²SCAN": {"eV": 3.31, "between_eV": [3.218, 3.395], "found": "as the middle of those two kicks, to within 2.7%", "the_Al_leaves_just_above_it_as": "Al₃Cl₉", "note": "After a kick of 3.218 eV, Al₂Cl₆ turns back, with any bonds to the slab stretched far or broken. It then still has 0.9 eV of sideways motion, and wasn't followed further, so it might bounce off, and a kick under this threshold remove it in the end."}, "the_kicked_atoms": {"about": "In r²SCAN, before the kick. Bonds are judged by distance, up to 1.25 times the covalent radii's sum, but none is counted between a compound's cations, and only one for an H on a non-metal. Bader's charges scatter by about 0.1 e between like atoms.", "kicked_mass_Da": 231.2, "depth_of_the_Al_under_the_highest_atom_Å": 1.71, "bonds_to_the_rest_Å": {"Al–Cl": [2.28, 2.32]}, "bonds_within_the_group_Å": {"Al–Cl": [2.08, 2.08, 2.09, 2.2, 2.27, 2.29, 2.4]}, "in_the_way": "Going straight, a kicked Al would pass 1.99 Å from Cl 104. They're 2.32 Å apart at rest, and their covalent radii sum to 2.23. That atom is carried off too.", "Bader_charges_e": {"the_kicked_Al": 2.39, "the_whole_group": 0.8, "mean_of_the_atoms_that_hold_it": {"Cl": -0.81}}, "the_slab's_gap_on_these_k_points_eV": 5.17}, "frozen_removal_energy": {"about": "The energy to take the kicked atoms far away with every atom frozen, theirs and the slab's, as single points on the r²SCAN structure. The slab and the free atoms are each neutral, and each the lowest that a few starting spins led to. The other methods start from r²SCAN's electronic states, and only rVV10 has long-range dispersion. Nothing relaxes, so it's more than a desorption energy.", "eV": {"r²SCAN": 4.88, "r²SCAN+rVV10": 5.31, "PBEsol": 4.7, "RPBE": 3.87, "HSE06": 4.88}, "the_methods": "agree that it costs energy", "spread_eV": 1.45, "spread_%_of_r²SCAN's": 29.7, "moments_in_r²SCAN_μB": {"free Al₂Cl₅": 1, "the slab that is left": 0.88}}, "trials_in_r²SCAN": [{"kick_eV": 2.692, "outcome": "the Al turned back", "after_fs": 1001, "steps_calculated": 335, "drift_of_the_total_energy_%_of_the_kick": 6.1}, {"kick_eV": 3.218, "outcome": "the Al turned back, while still moving fast sideways", "after_fs": 1535, "steps_calculated": 513, "highest_rise_of_the_group's_centre_Å": 6.7, "drift_of_the_total_energy_%_of_the_kick": 16.3}, {"kick_eV": 3.395, "outcome": "Al₃Cl₉ leaves", "after_fs": 824, "steps_calculated": 276, "highest_rise_of_the_group's_centre_Å": 6.82, "kinetic_energy_along_the_normal_eV": 0.32, "binding_that_remains_eV": 0.15, "spare_eV": 0.16, "drift_of_the_total_energy_%_of_the_kick": 0.6}, {"kick_eV": 4.281, "outcome": "Al₃Cl₉ leaves", "after_fs": 521, "steps_calculated": 175, "drift_of_the_total_energy_%_of_the_kick": -2.0}, {"kick_eV": 7.135, "outcome": "Al₂Cl₆ leaves", "after_fs": 200, "steps_calculated": 68, "drift_of_the_total_energy_%_of_the_kick": -1.2}], "the_slowest_flight_that_left": {"about": "In r²SCAN, after the kick of 3.395 eV. The rise, the kinetic energy and the pull are along the normal, for the centre of mass of the kicked atoms with any ligands that hung on them, less any that have broken away. Their moment is that within the PAW spheres, which hold only part of it.", "columns": ["fs", "rise_Å", "kinetic_energy_eV", "the_cell's_potential_energy_eV", "pull_back_eV_per_Å", "moment_μB"], "rows": [[32.04, 0.53, 3.0, 0.22, 1.02, 0.0], [65.04, 1.03, 2.6, 0.37, 0.68, 0.0], [98.04, 1.5, 2.28, 0.5, 0.63, 0.0], [137.04, 2.02, 2.03, 0.64, 0.43, 0.0], [176.04, 2.51, 1.76, 0.7, 0.63, 0.0], [218.04, 3.0, 1.48, 0.66, 0.53, 0.0], [266.04, 3.51, 1.24, 0.7, 0.25, 0.0], [317.03, 4.02, 1.13, 0.89, 0.34, 0.0], [368.03, 4.5, 1.07, 1.13, 0.23, 0.0], [425.03, 5.0, 0.75, 1.39, 0.72, 0.0], [497.03, 5.52, 0.47, 1.61, 0.98, 0.0], [617.02, 6.0, 0.06, 1.64, 0.57, 0.0], [764.02, 6.5, 0.28, 1.36, -0.16, 0.0]], "hardest_pull_eV_per_Å": 1.19, "at_a_rise_of_Å": 5.62, "as_Al₃Cl₉_comes_clear": {"angle_from_the_normal_deg": 49, "kinetic_energy_of_its_sideways_motion_eV": 0.42, "kinetic_energy_of_its_rotation_and_vibration_eV": 1.07, "kinetic_energy_of_the_slab_eV": 0.63, "largest_move_of_an_atom_of_the_slab_Å": 2.15}}, "tests_of_the_method": {"The frozen removal energy in r²SCAN on a shifted 2×2 mesh": {"eV": 4.89, "difference_eV": 0.01, "difference_%": 0.1}}, "structure": {"about": "In Å, with atoms counted from 0.", "cell": [[12.576, 0.0, 0.0], [-6.288, 10.891, 0.0], [0.0, 0.0, 26.5]], "symbols": ["Al", "Al", "Al", "Al", "Al", "Al", "Al", "O", "O", "O", "O", "O", "O", "O", "O", "O", "O", "O", "O", "O", "O", "O", "O", "O", "O", "O", "O", "O", "Al", "Al", "Al", "Al", "Al", "Al", "Al", "Al", "O", "O", "O", "Al", "Al", "O", "Al", "Al", "O", "O", "O", "Al", "Al", "Al", "O", "O", "O", "Al", "Al", "O", "O", "O", "Al", "Al", "Al", "O", "O", "O", "Al", "Al", "Al", "Al", "O", "O", "O", "Al", "O", "O", "Al", "Al", "O", "O", "O", "Al", "Al", "O", "O", "O", "Al", "Al", "Al", "O", "O", "O", "Al", "Al", "O", "O", "Al", "O", "Cl", "Cl", "Cl", "Cl", "Cl", "Cl", "Cl", "Cl", "Cl", "Cl", "Cl", "Cl", "Cl", "Cl", "Cl", "O", "O", "Al", "Al", "O", "O", "O", "Al", "Al", "O", "O", "O", "Al", "O", "Al", "Al", "Cl", "Cl", "Cl", "Cl", "Cl", "Cl"], "positions": [[0.001, 0.0, 2.0], [-0.897, 4.668, 2.0], [-1.796, 9.335, 2.0], [3.594, 3.112, 2.0], [2.696, 7.78, 2.0], [8.085, 1.556, 2.0], [7.187, 6.224, 2.0], [-3.37, 9.925, 2.137], [2.019, 3.702, 2.137], [1.121, 8.369, 2.137], [6.511, 2.146, 2.137], [5.612, 6.814, 2.137], [11.002, 0.59, 2.137], [-2.472, 5.258, 2.137], [3.871, 1.453, 2.137], [2.972, 6.121, 2.137], [2.074, 10.788, 2.137], [7.464, 4.565, 2.137], [6.565, 9.233, 2.137], [-0.621, 3.009, 2.137], [-1.519, 7.677, 2.137], [1.299, 1.069, 2.137], [0.401, 5.737, 2.137], [-0.498, 10.404, 2.137], [4.892, 4.181, 2.137], [3.994, 8.848, 2.137], [9.383, 2.625, 2.137], [-4.091, 7.293, 2.137], [0.899, 2.594, 3.002], [0.001, 7.261, 3.002], [5.39, 1.038, 3.002], [4.492, 5.705, 3.002], [3.594, 10.373, 3.002], [8.984, 4.149, 3.002], [-4.49, 8.817, 3.002], [2.718, 0.529, 3.275], [0.597, 4.047, 4.254], [-0.233, 1.588, 4.246], [2.309, 2.103, 4.291], [-6.294, 10.909, 5.157], [0.879, 2.609, 5.534], [1.125, 0.97, 6.385], [2.794, 0.519, 6.971], [1.794, 5.171, 3.269], [-0.251, 8.703, 4.29], [-1.11, 6.272, 4.257], [1.426, 6.801, 4.269], [-7.206, 15.549, 5.294], [6.127, 3.846, 13.345], [0.881, 9.854, 3.28], [-1.166, 13.392, 4.304], [-1.987, 10.939, 4.256], [0.556, 11.468, 4.262], [-8.04, 20.192, 5.356], [-0.888, 11.902, 5.552], [-2.301, 12.53, 6.467], [-0.59, 10.328, 6.357], [0.423, 12.958, 6.446], [0.829, 9.84, 7.218], [8.461, 9.17, 12.634], [6.276, 3.624, 3.256], [4.178, 7.195, 4.26], [3.357, 4.747, 4.302], [5.867, 5.228, 4.219], [-2.691, 13.999, 5.359], [6.254, 3.758, 6.937], [15.221, 0.412, 10.165], [5.392, 8.295, 3.277], [3.336, 11.822, 4.361], [2.484, 9.431, 4.359], [4.984, 9.879, 4.356], [3.605, 10.39, 5.696], [2.097, 11.03, 6.64], [4.936, 11.368, 6.624], [5.479, 8.238, 7.177], [10.784, 2.097, 3.275], [8.67, 5.652, 4.276], [7.873, 3.168, 4.254], [10.352, 3.667, 4.282], [1.809, 12.481, 5.14], [8.992, 4.202, 5.577], [7.48, 4.786, 6.308], [9.152, 2.556, 6.558], [10.243, 5.108, 6.432], [10.827, 2.165, 7.204], [20.515, 1.653, 7.776], [9.891, 6.742, 3.296], [7.77, 10.277, 4.253], [7.008, 7.859, 4.343], [9.486, 8.314, 4.336], [0.815, 17.053, 5.177], [8.127, 8.91, 5.542], [6.634, 9.499, 6.543], [9.384, 9.838, 6.357], [18.395, 7.102, 12.934], [14.621, 0.173, 8.565], [11.912, -1.211, 9.222], [8.34, 7.343, 7.388], [9.589, 1.581, 9.198], [7.616, 7.362, 11.554], [10.001, 9.059, 14.041], [7.471, 11.07, 11.872], [16.504, 7.93, 12.616], [16.28, -1.405, 10.794], [19.278, 8.891, 14.119], [5.292, 5.085, 11.734], [4.755, 2.568, 14.238], [8.036, 3.174, 12.865], [0.122, 11.314, 8.948], [6.336, 5.716, 14.649], [6.942, 3.554, 8.988], [-0.623, 3.156, 6.339], [2.126, 3.52, 6.437], [12.872, 0.148, 7.817], [0.023, 7.252, 5.542], [-1.373, 7.842, 6.478], [0.199, 5.686, 6.391], [1.349, 8.214, 6.564], [1.713, 5.088, 6.963], [4.474, 5.725, 5.55], [2.955, 6.335, 6.449], [4.681, 4.194, 6.442], [5.762, 6.76, 6.29], [-3.601, 18.686, 5.148], [3.812, 8.743, 6.627], [15.313, 7.593, 7.785], [10.462, 6.546, 7.363], [10.842, 6.279, 9.42], [4.63, 6.9, 8.894], [12.502, 2.115, 8.949], [14.566, 9.028, 9.228], [1.718, 5.721, 9.033], [16.215, 2.216, 10.459]], "held_atoms": [0, 1, 2, 3, 4, 5, 6, 7, 8, 9, 10, 11, 12, 13, 14, 15, 16, 17, 18, 19, 20, 21, 22, 23, 24, 25, 26, 27, 28, 29, 30, 31, 32, 33, 34], "kicked_atoms": [94, 48, 105, 106, 107, 109, 102], "direction_of_the_kick": [0, 0, 1], "moves_of_over_0.2_Å_by_the_end_of_the_trial_at_3.395_eV": {"Al 48": [2.19, 4.71, 7.52], "Al 59": [-0.68, 0.04, 2.32], "Al 66": [-0.64, -0.86, -0.02], "Al 74": [0.01, -0.02, -0.24], "Al 94": [1.17, 1.97, 5.07], "Cl 96": [0.33, 0.44, 0.65], "Cl 97": [0.06, -0.11, -0.18], "Cl 99": [-0.33, 0.13, 4.87], "Cl 100": [-0.16, 0.05, 0.82], "Cl 101": [-1.2, -1.74, 1.65], "Cl 102": [1.15, 1.7, 5.94], "Cl 103": [-0.65, -0.89, -0.51], "Cl 104": [0.84, 1.87, 2.34], "Cl 105": [1.75, 2.03, 8.08], "Cl 106": [2.3, 7.55, 7.28], "Cl 107": [1.73, 4.72, 9.35], "Cl 109": [2.73, 3.61, 4.24], "Cl 127": [0.18, -0.47, -0.12], "Cl 128": [0.19, 0.6, 0.02], "Cl 131": [0.35, 0.03, 0.02], "Cl 132": [-1.25, -1.27, 1.2]}}, "run_times": ["r²SCAN relaxation in VASP (133 atoms): 924 s on 32 vCPUs (AMD EPYC).", "single point in VASP (r²SCAN), 8 runs (121 to 133 atoms): 118 to 951 s each on 32 vCPUs (AMD EPYC, Intel Xeon).", "single points of a free atom or molecule in VASP, in several spin states (r²SCAN), 5 runs (7 to 12 atoms): 140 to 197 s each on 16 vCPUs (AMD EPYC, Intel Xeon).", "a leg of a r²SCAN trajectory in VASP, 19 runs (133 atoms): 749 to 4,571 s each on 32 vCPUs (AMD EPYC, Intel Xeon).", "single points in VASP (r²SCAN, r²SCAN+rVV10, PBEsol, RPBE), 2 runs (126 to 133 atoms): 204 to 477 s each on 32 vCPUs (AMD EPYC, Intel Xeon).", "single points of a free atom or molecule in VASP, in several spin states (r²SCAN, r²SCAN+rVV10, PBEsol, RPBE) (7 atoms): 176 s on 16 vCPUs (Intel Xeon).", "r²SCAN single point in VASP, with Bader's charges by critic2 (133 atoms): 128 s on 32 vCPUs (Intel Xeon).", "single points in VASP (r²SCAN, HSE06), 2 runs (126 to 133 atoms): 702 to 2,041 s each on 32 vCPUs (AMD EPYC, Intel Xeon).", "single points of a free atom or molecule in VASP, in several spin states (r²SCAN, HSE06) (7 atoms): 124 s on 16 vCPUs (AMD EPYC)."]}